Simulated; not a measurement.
{"formula": "Ta3WIr4", "space_group": "Pmmm", "property": "surface energy and work function", "of": {"face": "(0 1 0)", "terminations": ["TaWIr2, with Ta2Ir2 at 2.00 Å beneath it as cut", "Ta2Ir2, with TaWIr2 at 2.00 Å beneath it as cut"]}, "method": {"name": "r²SCAN on a slab", "program": "dft", "known_error": "In our r²SCAN tests, work functions were 0.2 eV too low on average and up to 0.7 (37 faces of 16 crystals), and five elements' mean surface energies within 21% of measurement; compounds' are untested."}, "notes": ["The surface stress is rough: in our test on one face of a metal, it went from 0.8 to 1.9 N/m with the mesh and the thickness.", "The slab's two sides differ, so its energy and stress are their means, and any pair of numbers is in the order of the terminations.", "The slab is bare and stoichiometric. A learned potential (PET-OMat) chose its cut and starting positions, from which r²SCAN relaxed it, with its middle held. A reconstruction may have been missed, and no other thickness was tried.", "The values leave out spin–orbit coupling."], "structure": {"cell": {"a": 3.874, "b": 4.003, "c": 8.051}, "sites": [["Ta", "1a", 0, 0, 0], ["Ta", "2r", 0, 0.5, 0.2622], ["W", "1c", 0, 0, 0.5], ["Ir", "1f", 0.5, 0.5, 0], ["Ir", "1h", 0.5, 0.5, 0.5], ["Ir", "2s", 0.5, 0, 0.2527]], "relaxed_in": "r²SCAN", "starting_structure": "a calculated one from the Alexandria database", "slab": {"atoms": 24, "thickness_A": 12.0, "surface_cell": {"a": 3.87, "b": 8.05, "gamma": 90.0}}}, "values": {"mean_surface_energy_J_per_m2": 3.36, "work_function_eV": [4.69, 4.64], "mean_tensile_surface_stress_averaged_over_directions_N_per_m": 4.4, "outer_atoms_move_out_from_slab_middle_A": [{"Ta": -0.01, "W": -0.1, "Ir": -0.1}, {"Ta": -0.03, "Ir": -0.12}]}, "ground_state": {"method": "r²SCAN", "program": "dft", "energy_above_hull_meV_per_atom": 19, "magnetic_order": "none"}, "notes_on_the_results": {"notes": ["The cut breaks 19.2 Ta–Ir (2.79 Å), 12.8 Ir–Ir (2.82 to 2.85 Å), 6.4 Ta–Ta (2.91 Å), 6.4 Ta–W (2.77 Å) and 6.4 W–Ir (2.79 Å) bonds per nm², for the two new faces together."]}, "run_times": {"this_property": ["The learned potential PET-OMat, first guess at the structure, which DFT may not use (8 atoms): 7 s on 4 vCPUs (Intel Xeon).", "The learned potential PET-OMat, screening and relaxations of candidate slabs, 3 runs (at most 112 atoms): from 31 s (1 face) to 79 s (12 faces) on 16 vCPUs, summing to 2.4 min.", "r²SCAN relaxation in a fixed cell, 3 runs (cell with vacuum): from 52 s (16 atoms, 90 k-points, 5 steps) to 2.7 min (40 atoms, 28 k-points, 8 steps) on 16 vCPUs (Intel Xeon), summing to 4.7 min.", "r²SCAN single point, 6 runs: from 17 s (8 atoms, 1,764 k-points) to 1.9 min (40 atoms, 60 k-points, cell with vacuum) on 16 vCPUs (Intel Xeon), summing to 5.6 min.", "Together these used 3.4 vCPU-hours.", "These runs were for 3 cuts of its faces together."]}}